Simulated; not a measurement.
{"formula": "WFe14Ge", "space_group": "Cmmm", "property": "Bader charges", "method": {"name": "r²SCAN, with Bader's analysis of the density", "program": "our DFT code", "known_error": "In our tests on over 100 crystals, our DFT code's and VASP's mean charges of an element differed by 0.01 e in the median, and by about 0.3 e at most, in perchlorates, where our DFT code's match a calculation with all the electrons."}, "notes": ["Sites are numbered by element in the order of the structure's list, and are given only where an element's atoms differ by 0.05 e or more.", "A Bader charge is not an oxidation state: in a salt it's usually smaller, and in an alloy it also counts how the atoms share the space.", "Our own script averages the atoms' charges, and gives any maximum of the density on a bond between two like atoms of a non-metal or metalloid to those atoms.", "Electrons between the atoms, as in an electride, count as an atom's unless the density has a maximum there.", "The values leave out spin–orbit coupling.", "The remaining notes are on the crystal's structure and ground state.", "r²SCAN puts the magnetic metals Cr, Fe and Co too low in energy beside many of their compounds, so one that has been made can seem unstable, most of all where that element is among its competing phases.", "r²SCAN can give a metal moments that are too large, or that the real one lacks, and can choose the wrong order."], "values": {"mean_charges_e": {"W": 0.21, "Fe": 0.02, "Ge": -0.43}, "charges_of_unlike_sites_e": {"Fe1": 0.0, "Fe2": 0.01, "Fe3": -0.04, "Fe4": 0.04, "Fe5": 0.07, "Fe6": -0.01}, "mean_basin_volumes_Å3": {"W": 15.2, "Fe": 11.6, "Ge": 14.7}}, "structure": {"cell": {"a": 5.817, "b": 8.138, "c": 8.137}, "sites": [["W", "2a", 0, 0, 0], ["Fe", "2c", 0.5, 0, 0.5], ["Fe", "2d", 0, 0, 0.5], ["Fe", "4e", 0.25, 0.25, 0], ["Fe", "4f", 0.25, 0.25, 0.5], ["Fe", "8n", 0, 0.2513, 0.2501], ["Fe", "8o", 0.249, 0, 0.2571], ["Ge", "2b", 0.5, 0, 0]], "relaxed_in": "r²SCAN", "starting_structure": "a calculated one from the Alexandria database"}, "ground_state": {"method": "r²SCAN", "program": "our DFT code", "energy_above_hull_meV_per_atom": 62, "magnetic_order": "ferrimagnetic"}, "run_times": {"this_property": ["Our DFT code, r²SCAN single point with Bader charges (16 atoms, 1,024 k-points, spin-polarised): 3.2 min on 16 vCPUs (Intel Xeon)."]}}